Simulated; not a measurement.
{"layers_of": "CH3C", "formula": "C2H3", "series": "Only the coverage changes.", "face": "Mo(321)", "about": "Part of a network of reactions for the thermal atomic layer deposition of Mo on itself. The slab was cut from the crystal at rev-vdW-DF2's lattice (a = 3.149 Å), and is 8.2 Å thick, with its lowest 45% of atoms held. It has narrow (110) terraces, between close-packed steps. In rev-vdW-DF2's tests of this slab with Cl, CO and an adatom, a finer k-mesh than the energies' moved an energy of adsorption by up to 0.02 eV (0.9%), a wider cell (where the site was the same) by 0.010 eV (0.5%), and more held layers by 0.007 eV (0.4%), where the percentages are of those energies' mean size.", "method": "Plane-wave PAW DFT in our DFT code. rev-vdW-DF2 made the structures and vibrations, from starts that learned potentials proposed, and r²SCAN+rVV10, optB88-vdW and RPBE are single points on those structures. optB88-vdW is close kin to rev-vdW-DF2, so their agreement shows little. RPBE has no dispersion, so it binds large fragments too weakly, to the slab and to each other. A star marks what is adsorbed. Energies are electronic, with no zero-point energy unless they say so. PET-MAD ran with D3 dispersion. The slab is Mo66, with its lowest 30 atoms held, in a cell of 1.11 nm² by 25 Å, with a dipole correction. Its k-mesh is 2×2 shifted for structures and 3×3 for energies, which are extrapolated from a Gaussian smearing of 0.2 eV. Each energy had a search for lower electronic states. rev-vdW-DF2's also tested for a magnet, and the other methods have spin only where it found one. Each layer is the lowest that was found with every copy whole and touching the slab, and with no atom of the slab over about 1.8 Å from its site. It has to repeat with the cell, so an order that doesn't fit is missed. Copies may not come within bonding distance, of about 1.25 single bonds, except by metal, Si or B atoms, or as bare P. Nothing here tests a layer against breaking up, or against a compound of the film.", "known_errors": ["Against 9 binding energies of H, O and small molecules on Ru, Rh and Ir, derived from measurements, the mean absolute error was 0.33 eV (29% of the mean size) in rev-vdW-DF2, 0.49 (43%) in r²SCAN+rVV10, 0.33 (29%) in optB88-vdW and 0.29 (25%) in RPBE. In rev-vdW-DF2, all of them were too strong. RPBE's error is mostly that of NH₃ and two alkanes, which it binds too weakly or not at all. In rev-vdW-DF2, 7 differences between them of over 0.2 eV (0.61 on average) were 25% off, and 100% had the right sign. So rev-vdW-DF2 missed our pass mark (0.2 eV and 25%, with differences under 50% off and 85% right in sign). Trends between faces are barely tested. No measured case had a halogen, a precursor or a large ligand, or was on Mo or a compound.", "Against the 7 densest layers seen in vacuum on Ru and Rh, the mean absolute error was 0.10 of a layer (17% of the mean size) in rev-vdW-DF2, 0.14 (23%) in r²SCAN+rVV10, 0.10 (17%) in optB88-vdW and 0.08 (14%) in RPBE. Ours end where one more molecule binds by under 30 kT, partly at assumed temperatures, and Cl's and Br's were 56% and 31% too dense in rev-vdW-DF2, though slow sticking may limit the measured ones. Against 2 measured falls of binding with coverage on Ru, the mean absolute error was 0.18 eV (41% of the mean size) in rev-vdW-DF2, 0.15 (34%) in r²SCAN+rVV10, 0.18 (40%) in optB88-vdW and 0.07 (16%) in RPBE. So rev-vdW-DF2 met our pass mark (20% in the layers, and 0.2 eV and 50% in the falls). No measured case was of a large ligand, or on Mo or a compound.", "For 42 random fragments and faces, a search twice as long from another seed differed by 0.010 eV a copy on average over 216 counts (4% of their mean change with coverage), and 0.24 at worst, where no atom of the slab had moved by over 0.8 Å. Where one had, it was 0.037 eV a copy on average over 69 counts (11% of their mean change with coverage), and 0.23 at worst.", "In 54 random cases with no spin in the narrower cells, VASP's r²SCAN+rVV10 gave the changes in a copy's mean energy with coverage within 0.011 eV of this program's on average (2.4% of their mean size), and 0.05 eV at worst."], "search": "At each count the learned potential PET-MAD began 48 to 112 relaxations, of ordered and random arrangements and of changes to the lowest. Another learned potential also ranked the lowest, with short anneals. DFT relaxed up to 5 of each count, and a lower one may exist.", "reaction": "2 CH4(g) → CH3C* + 2.5 H2(g)", "how_to_read": "A further copy's energy is the mean for those added since the row before. Structures have z from the clean slab's highest atom, and leave out H. Distances between copies leave out H. Only the last listed copy vibrates, with everything else still, and it needn't be a typical one.", "clean_face_in_rev-vdW-DF2": {"sides_Å": [[9.96, 0.0], [-1.99, 11.18]], "repeats_of_its_smallest_cell": 6, "work_function_eV": 4.45, "highest_atoms_Å": "Mo 5.02 -0.02 -2.32; Mo 5.02 9.29 -2.31; Mo 3.02 1.84 -2.32; Mo 7.01 7.43 -2.32; Mo -0.96 5.56 -2.31; Mo 1.03 3.70 -2.32; Mo 6.00 2.38 -1.45; Mo 7.99 0.52 -1.45; Mo 4.01 4.24 -1.45; Mo 7.99 9.83 -1.45; Mo 0.03 7.97 -1.45; Mo 2.02 6.10 -1.45; Mo 0.97 10.40 -0.74; Mo 2.96 8.54 -0.74; Mo 0.97 1.08 -0.74; Mo 4.95 6.67 -0.74; Mo 6.94 4.81 -0.74; Mo 8.93 2.95 -0.74; Mo 3.97 10.88 0.00; Mo 5.96 9.02 0.00; Mo 3.96 1.57 0.00; Mo 7.95 7.16 0.00; Mo -0.02 5.30 0.00; Mo 1.97 3.43 0.00"}, "layers": [{"copies": 1, "per_nm²": 0.9, "each_further_copy_eV": {"rev-vdW-DF2": 0.87, "r²SCAN+rVV10": 0.97, "optB88-vdW": 0.95, "RPBE": 1.71, "range": "0.84 eV, 75% of their mean size (0.10 eV without RPBE)", "signs": "agree"}, "in_rev-vdW-DF2": {"copies_by_their_bonds": {"C to 1 Mo; C to 4 Mo; H to 1 Mo": 1}, "bonds_to_the_slab_Å": {"C–Mo": "2.17 to 2.53", "H–Mo": "2.09"}, "mean_bader_charge_e": -0.97, "work_function_eV": 4.22, "largest_move_of_a_slab_atom_Å": 0.18, "the_last_copy's_wavenumbers_cm-1": "152 212 287 325 358 429 944 959 1044 1284 1370 1477 2292 2928 2987", "structure_Å": "C 5.29 3.55 0.18; C 5.07 3.38 1.66"}}, {"copies": 3, "per_nm²": 2.7, "each_further_copy_eV": {"rev-vdW-DF2": 0.8, "r²SCAN+rVV10": 0.88, "optB88-vdW": 0.86, "RPBE": 1.61, "range": "0.81 eV, 78% of their mean size (0.08 eV without RPBE)", "signs": "agree"}, "mean_of_all_copies_eV": {"rev-vdW-DF2": 0.82, "r²SCAN+rVV10": 0.91, "optB88-vdW": 0.89, "RPBE": 1.64}, "in_rev-vdW-DF2": {"copies_by_their_bonds": {"C to 1 Mo; C to 4 Mo; H to 1 Mo": 2, "C to 1 Mo; C to 3 Mo; H to 1 Mo": 1}, "bonds_to_the_slab_Å": {"C–Mo": "2.08 to 2.58", "H–Mo": "2.08 to 2.14"}, "to_the_nearest_other_copy_Å": "3.70 to 4.11", "mean_bader_charge_e": -0.97, "work_function_eV": 3.87, "largest_move_of_a_slab_atom_Å": 0.3, "the_last_copy_is_bonded": "C to 1 Mo; C to 3 Mo; H to 1 Mo", "the_last_copy's_wavenumbers_cm-1": "154 166 300 349 397 462 957 964 1079 1288 1377 1450 2336 2912 2973", "structure_Å": "C -0.67 9.14 0.17; C -0.90 8.98 1.65; C 7.31 1.71 0.20; C 7.08 1.61 1.69; C 4.05 9.30 1.06; C 3.16 8.45 1.92"}}, {"copies": 5, "per_nm²": 4.5, "each_further_copy_eV": {"rev-vdW-DF2": 0.85, "r²SCAN+rVV10": 0.96, "optB88-vdW": 0.87, "RPBE": 1.58, "range": "0.73 eV, 69% of their mean size (0.11 eV without RPBE)", "signs": "agree"}, "mean_of_all_copies_eV": {"rev-vdW-DF2": 0.83, "r²SCAN+rVV10": 0.93, "optB88-vdW": 0.88, "RPBE": 1.62}, "in_rev-vdW-DF2": {"copies_by_their_bonds": {"C to 1 Mo; C to 4 Mo; H to 1 Mo": 3, "C to 3 Mo": 2}, "bonds_to_the_slab_Å": {"C–Mo": "2.09 to 2.53", "H–Mo": "2.07 to 2.08"}, "to_the_nearest_other_copy_Å": "3.64 to 3.69", "mean_bader_charge_e": -0.97, "work_function_eV": 3.67, "largest_move_of_a_slab_atom_Å": 0.27, "the_last_copy_is_bonded": "C to 3 Mo", "the_last_copy's_wavenumbers_cm-1": "90 143 176 297 322 376 947 968 1057 1322 1402 1405 2852 2914 2946", "structure_Å": "C 5.32 3.56 0.18; C 5.11 3.46 1.67; C 7.29 10.96 0.18; C 7.11 10.76 1.66; C 1.32 7.25 0.19; C 1.15 7.10 1.68; C 2.06 11.15 1.10; C 1.61 10.67 2.46; C 0.03 3.69 1.10; C -0.50 3.18 2.43"}}, {"copies": 6, "per_nm²": 5.4, "each_further_copy_eV": {"rev-vdW-DF2": 0.83, "r²SCAN+rVV10": 0.92, "optB88-vdW": 0.84, "RPBE": 1.56, "range": "0.73 eV, 70% of their mean size (0.09 eV without RPBE)", "signs": "agree"}, "mean_of_all_copies_eV": {"rev-vdW-DF2": 0.83, "r²SCAN+rVV10": 0.93, "optB88-vdW": 0.88, "RPBE": 1.61}, "in_rev-vdW-DF2": {"copies_by_their_bonds": {"C to 1 Mo; C to 4 Mo; H to 1 Mo": 3, "C to 3 Mo": 3}, "bonds_to_the_slab_Å": {"C–Mo": "2.10 to 2.50", "H–Mo": "2.06"}, "to_the_nearest_other_copy_Å": "3.65", "mean_bader_charge_e": -0.97, "work_function_eV": 3.61, "largest_move_of_a_slab_atom_Å": 0.26, "the_last_copy_is_bonded": "C to 3 Mo", "the_last_copy's_wavenumbers_cm-1": "88 154 185 298 325 374 946 969 1056 1321 1404 1408 2857 2910 2942", "structure_Å": "C 5.31 3.53 0.18; C 5.13 3.37 1.67; C 7.30 10.98 0.18; C 7.12 10.82 1.67; C 1.33 7.25 0.18; C 1.14 7.10 1.67; C 0.04 3.67 1.11; C -0.47 3.19 2.45; C 2.03 11.12 1.11; C 1.53 10.64 2.45; C 6.02 7.39 1.11; C 5.50 6.91 2.45"}}, {"copies": 8, "per_nm²": 7.2, "each_further_copy_eV": {"rev-vdW-DF2": 1.34, "r²SCAN+rVV10": 1.52, "optB88-vdW": 1.4, "RPBE": 2.4, "range": "1.06 eV, 64% of their mean size (0.18 eV without RPBE)", "signs": "agree"}, "mean_of_all_copies_eV": {"rev-vdW-DF2": 0.96, "r²SCAN+rVV10": 1.08, "optB88-vdW": 1.01, "RPBE": 1.81}, "in_rev-vdW-DF2": {"copies_by_their_bonds": {"C to 1 Mo; C to 4 Mo; H to 1 Mo": 4, "C to 4 Mo": 2, "C to 3 Mo": 2}, "bonds_to_the_slab_Å": {"C–Mo": "2.05 to 2.53", "H–Mo": "2.06 to 2.10"}, "to_the_nearest_other_copy_Å": "3.05 to 3.35", "mean_bader_charge_e": -0.94, "work_function_eV": 3.48, "largest_move_of_a_slab_atom_Å": 0.3, "the_last_copy_is_bonded": "C to 4 Mo", "the_last_copy's_wavenumbers_cm-1": "151 178 250 283 367 443 957 977 1052 1329 1411 1419 2880 2928 2939", "structure_Å": "C -0.53 8.97 0.20; C -0.68 8.79 1.69; C 5.44 3.38 0.20; C 5.29 3.20 1.69; C 3.17 5.41 0.17; C 2.79 5.37 1.63; C 0.25 2.86 0.98; C -0.10 2.68 2.44; C 7.90 5.62 1.19; C 7.62 5.41 2.66; C 9.14 -0.17 0.17; C 8.77 -0.22 1.63; C 3.92 0.03 1.19; C 3.63 -0.18 2.66; C 4.24 8.45 0.98; C 3.89 8.26 2.44"}}, {"copies": 10, "per_nm²": 9.0, "each_further_copy_eV": {"rev-vdW-DF2": 2.05, "r²SCAN+rVV10": 2.2, "optB88-vdW": 2.11, "RPBE": 3.35, "range": "1.30 eV, 54% of their mean size (0.15 eV without RPBE)", "signs": "agree"}, "mean_of_all_copies_eV": {"rev-vdW-DF2": 1.18, "r²SCAN+rVV10": 1.3, "optB88-vdW": 1.23, "RPBE": 2.12}, "in_rev-vdW-DF2": {"copies_by_their_bonds": {"C to 1 Mo; C to 4 Mo; H to 1 Mo": 4, "C to 3 Mo": 4, "C to 1 Mo; C to 4 Mo": 1, "C to 4 Mo": 1}, "bonds_to_the_slab_Å": {"C–Mo": "2.04 to 2.61", "H–Mo": "2.06 to 2.10"}, "to_the_nearest_other_copy_Å": "2.79 to 3.17", "mean_bader_charge_e": -0.91, "work_function_eV": 3.36, "largest_move_of_a_slab_atom_Å": 0.31, "the_last_copy_is_bonded": "C to 4 Mo", "the_last_copy's_wavenumbers_cm-1": "207 245 299 352 374 455 943 981 1048 1329 1424 1439 2880 2984 3014", "structure_Å": "C 7.36 1.52 0.19; C 7.22 1.33 1.66; C 5.27 3.37 0.18; C 4.91 3.29 1.63; C 1.10 7.52 0.16; C 0.55 7.54 1.58; C 3.26 5.38 0.20; C 2.80 5.48 1.63; C 7.42 10.64 0.17; C 7.46 10.29 1.64; C 2.64 0.33 0.98; C 2.54 -0.06 2.43; C 3.70 9.35 1.20; C 3.50 9.13 2.67; C 5.97 7.28 1.17; C 5.94 7.05 2.66; C 0.45 2.44 0.98; C 0.53 2.52 2.49; C 8.22 4.72 1.04; C 7.93 4.55 2.51"}}, {"copies": 11, "per_nm²": 9.9, "each_further_copy_eV": {"rev-vdW-DF2": 2.86, "r²SCAN+rVV10": 3.11, "optB88-vdW": 2.79, "RPBE": 3.64, "range": "0.85 eV, 27% of their mean size (0.32 eV without RPBE)", "signs": "agree"}, "mean_of_all_copies_eV": {"rev-vdW-DF2": 1.33, "r²SCAN+rVV10": 1.47, "optB88-vdW": 1.37, "RPBE": 2.25}, "in_rev-vdW-DF2": {"copies_by_their_bonds": {"C to 3 Mo": 4, "C to 1 Mo; C to 4 Mo; H to 1 Mo": 4, "C to 2 Mo": 2, "C to 1 Mo; C to 4 Mo": 1}, "bonds_to_the_slab_Å": {"C–Mo": "1.99 to 2.63", "H–Mo": "1.97 to 2.05"}, "to_the_nearest_other_copy_Å": "2.78 to 3.09", "mean_bader_charge_e": -0.85, "work_function_eV": 3.48, "largest_move_of_a_slab_atom_Å": 0.45, "the_last_copy_is_bonded": "C to 1 Mo; C to 4 Mo", "the_last_copy's_wavenumbers_cm-1": "227 333 365 384 397 476 936 984 1070 1340 1359 1440 2611 2977 3136", "structure_Å": "C 8.10 5.26 1.16; C 8.02 4.99 2.64; C 4.68 10.09 1.74; C 4.70 10.21 3.23; C 1.97 11.00 1.20; C 1.64 10.59 2.61; C 1.76 1.80 1.21; C 1.47 1.73 2.68; C 5.85 7.40 1.15; C 5.48 6.96 2.54; C 1.14 4.69 1.67; C 1.36 4.99 3.11; C -0.68 8.86 0.24; C -0.76 8.43 1.69; C 1.53 7.10 0.08; C 2.28 7.41 1.35; C 5.06 3.63 0.22; C 4.72 3.51 1.68; C 7.32 10.97 0.14; C 7.42 10.77 1.62; C 7.22 1.63 0.13; C 7.64 2.12 1.49"}}, {"copies": 12, "per_nm²": 10.8, "each_further_copy_eV": {"rev-vdW-DF2": 3.21, "r²SCAN+rVV10": 3.46, "optB88-vdW": 3.38, "RPBE": 4.73, "range": "1.52 eV, 41% of their mean size (0.25 eV without RPBE)", "signs": "agree"}, "mean_of_all_copies_eV": {"rev-vdW-DF2": 1.49, "r²SCAN+rVV10": 1.63, "optB88-vdW": 1.54, "RPBE": 2.46}, "in_rev-vdW-DF2": {"copies_by_their_bonds": {"C to 1 Mo; C to 4 Mo; H to 1 Mo": 6, "C to 3 Mo": 4, "C to 2 Mo": 2}, "bonds_to_the_slab_Å": {"C–Mo": "2.00 to 2.50", "H–Mo": "1.98 to 2.09"}, "to_the_nearest_other_copy_Å": "2.67 to 3.04", "mean_bader_charge_e": -0.85, "work_function_eV": 3.42, "largest_move_of_a_slab_atom_Å": 0.56, "the_last_copy_is_bonded": "C to 2 Mo", "the_last_copy's_wavenumbers_cm-1": "163 183 257 355 429 474 920 985 1116 1326 1400 1412 2872 2913 2937", "structure_Å": "C 1.96 1.66 1.20; C 1.69 1.35 2.65; C 3.74 9.37 1.23; C 3.46 9.24 2.71; C 7.37 1.67 0.12; C 7.52 1.48 1.59; C 5.35 3.50 0.07; C 5.89 4.06 1.36; C 3.24 5.12 0.23; C 3.12 4.67 1.68; C -0.63 9.08 0.07; C -0.08 9.64 1.36; C 7.22 10.71 0.23; C 7.10 10.26 1.68; C 1.40 7.26 0.12; C 1.55 7.07 1.59; C -0.25 3.78 1.23; C -0.52 3.65 2.71; C 5.94 7.25 1.20; C 5.67 6.94 2.65; C 8.71 6.60 1.80; C 8.79 6.85 3.27; C 4.73 1.01 1.80; C 4.81 1.26 3.27"}}, {"copies": 14, "per_nm²": 12.6, "each_further_copy_eV": {"rev-vdW-DF2": 4.27, "r²SCAN+rVV10": 4.54, "optB88-vdW": 4.28, "RPBE": 5.53, "range": "1.26 eV, 27% of their mean size (0.27 eV without RPBE)", "signs": "agree"}, "mean_of_all_copies_eV": {"rev-vdW-DF2": 1.89, "r²SCAN+rVV10": 2.05, "optB88-vdW": 1.93, "RPBE": 2.9}, "in_rev-vdW-DF2": {"copies_by_their_bonds": {"C to 2 Mo": 4, "C to 3 Mo": 4, "C to 1 Mo; C to 4 Mo; H to 1 Mo": 4, "C to 4 Mo": 1, "C to 1 Mo; C to 3 Mo; H to 1 Mo": 1}, "bonds_to_the_slab_Å": {"C–Mo": "1.85 to 2.48", "H–Mo": "1.87 to 2.02"}, "to_the_nearest_other_copy_Å": "2.67 to 3.03", "mean_bader_charge_e": -0.77, "work_function_eV": 3.42, "largest_move_of_a_slab_atom_Å": 0.5, "the_last_copy_is_bonded": "C to 1 Mo; C to 4 Mo; H to 1 Mo", "the_last_copy's_wavenumbers_cm-1": "331 355 472 521 589 658 995 1019 1114 1278 1402 1632 2240 3029 3148", "structure_Å": "C 5.04 0.80 1.81; C 5.38 0.85 3.27; C 0.34 2.21 1.09; C 0.14 1.96 2.57; C 8.52 4.22 1.10; C 8.24 4.24 2.59; C 5.34 3.43 -0.01; C 5.67 3.76 1.37; C 4.00 9.22 1.23; C 3.69 9.02 2.69; C 0.34 11.40 0.95; C 0.27 10.83 2.34; C 2.98 2.67 1.82; C 3.08 2.71 3.30; C 6.23 6.82 1.00; C 5.99 6.71 2.51; C 1.22 7.35 0.03; C 1.29 8.29 1.16; C 1.15 4.82 1.76; C 1.46 5.22 3.15; C -0.96 7.04 1.95; C -0.73 7.28 3.40; C 3.26 5.30 0.06; C 3.49 6.07 1.30; C 7.73 9.57 0.58; C 7.23 9.68 2.00; C 7.44 1.49 0.01; C 7.69 1.04 1.40"}}, {"copies": 15, "per_nm²": 13.5, "each_further_copy_eV": {"rev-vdW-DF2": 7.6, "r²SCAN+rVV10": 8.1, "optB88-vdW": 8.06, "RPBE": 9.1, "range": "1.50 eV, 18% of their mean size (0.50 eV without RPBE)", "signs": "agree"}, "mean_of_all_copies_eV": {"rev-vdW-DF2": 2.27, "r²SCAN+rVV10": 2.45, "optB88-vdW": 2.34, "RPBE": 3.31}, "in_rev-vdW-DF2": {"copies_by_their_bonds": {"C to 3 Mo": 6, "C to 1 Mo; C to 4 Mo; H to 1 Mo": 6, "C to 1 Mo": 3}, "bonds_to_the_slab_Å": {"C–Mo": "1.83 to 2.36", "H–Mo": "1.83 to 1.99"}, "to_the_nearest_other_copy_Å": "2.41 to 2.70", "mean_bader_charge_e": -0.74, "work_function_eV": 2.92, "largest_move_of_a_slab_atom_Å": 0.42, "the_last_copy_is_bonded": "C to 3 Mo", "the_last_copy's_wavenumbers_cm-1": "302 319 371 398 483 536 966 991 998 1363 1452 1477 2982 3022 3110", "structure_Å": "C 4.48 8.31 1.06; C 4.75 8.29 2.55; C -0.73 9.02 0.06; C -0.37 9.53 1.36; C 2.48 0.85 1.06; C 2.76 0.84 2.55; C 1.30 7.16 0.14; C 0.84 6.81 1.53; C 5.85 0.21 2.11; C 6.10 0.51 3.54; C 3.25 5.29 0.06; C 3.61 5.80 1.36; C 7.84 7.66 2.11; C 8.09 7.96 3.54; C 7.27 10.89 0.14; C 6.82 10.53 1.53; C 1.87 3.94 2.11; C 2.12 4.24 3.54; C 5.28 3.44 0.14; C 4.82 3.08 1.53; C 7.23 1.56 0.06; C 7.59 2.08 1.36; C 0.43 2.21 1.25; C 0.19 1.84 2.72; C 6.40 5.93 1.25; C 6.16 5.57 2.72; C 8.46 4.58 1.06; C 8.73 4.56 2.55; C 2.42 9.66 1.25; C 2.18 9.29 2.72"}}], "denser_layers": "The search stopped once further copies bound over 3.5 eV more weakly than a lone one on PET-MAD. Beyond 14 in the cell further copies bind over 3.5 eV more weakly than a lone one in rev-vdW-DF2, so those rows are forced packings. A real layer may saturate well before that.", "lower_structures": ["In rev-vdW-DF2, with 14 in the cell, a start in which two copies came within bonding distance ended 2.67 eV a cell lower, so that layer is at best metastable."], "whether_the_methods_agree_on_further_copies": {"margin_eV": 0.05, "on_each_member's_sign": {"agree": 10, "disagree": 0}, "on_each_pair's_order": {"agree": 40, "disagree": 0, "too_close_to_tell": 5}}, "run_times": ["a search for a fragment's layers with the learned potential PET-MAD (146 atoms): 6,858 s on 16 vCPUs (AMD EPYC).", "anneals by molecular dynamics, and relaxations with a learned potential, and not DFT, 10 runs (71 to 141 atoms): 29 to 114 s each on one shared H100.", "relaxations with a learned potential, and not DFT, 10 runs (71 to 141 atoms): 1 to 3 s each on one shared H100.", "rev-vdW-DF2 relaxation of a slab in our DFT code, 42 runs (66 to 141 atoms): 29 to 345 s each on 16 vCPUs (AMD EPYC, Intel Xeon).", "rev-vdW-DF2 single point on a slab in our DFT code, with a search for lower electronic states, 12 runs (66 to 141 atoms): 16 to 581 s each on 16 vCPUs (AMD EPYC, Intel Xeon).", "r²SCAN+rVV10 single point on a slab in our DFT code, with a search for lower electronic states, 11 runs (66 to 141 atoms): 117 to 445 s each on 16 vCPUs (AMD EPYC, Intel Xeon).", "optB88-vdW single point on a slab in our DFT code, with a search for lower electronic states, 11 runs (66 to 141 atoms): 36 to 170 s each on 16 vCPUs (AMD EPYC, Intel Xeon).", "RPBE single point on a slab in our DFT code, with a search for lower electronic states, 11 runs (66 to 141 atoms): 34 to 144 s each on 16 vCPUs (AMD EPYC, Intel Xeon).", "rev-vdW-DF2 force constants of an adsorbate by finite differences in our DFT code, 10 runs (71 to 141 atoms): 429 to 1,738 s each on 16 vCPUs (AMD EPYC, Intel Xeon)."]}